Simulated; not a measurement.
{"formula": "BaTe4O9", "space_group": "C2/c", "property": "point defect", "of": {"defect": "Tb on Te's site", "site": ["Te", "8f", 0.0831, 0.348, 0.5086]}, "method": {"name": "r²SCAN supercell at one k-point, searched from several starting structures in PBEsol, corrected for its size, and set against HSE06's band edges, with the 4f electrons of Tb held in the core, as many as Tb³⁺ has", "program": "VASP 6.6.1, with our DFT code for the band edges and the permittivity, and pydefect 0.10.1 for the correction", "known_error": "This sort of defect wasn't checked systematically, but donors' levels deeper than 0.1 eV were 0.4 eV from measured ones on average, and anion vacancies' 0.6 eV; any level at which the 4f shell of Tb gains or loses an electron is missing, and so is any charge that needs one; formation energies were 0.5 eV off for Schottky and Frenkel pairs, nearly all in halides, and a like calculation of neutral oxygen vacancies was 0.8 eV off."}, "notes": ["The band edges are HSE06's, by our DFT code, 4.3 eV apart. Aligned by the mean electrostatic potential, HSE06's valence-band top lies 0.51 eV below r²SCAN's, and its conduction-band bottom 0.27 eV above r²SCAN's, whose gap is 3.52 eV with the supercell's settings. These values leave out spin–orbit coupling, which narrows the ground state's gap by 0.07 eV. Unless it is said below, a deep level stays put while those edges move, so its depth changes by that edge's shift.", "This Tb has no valence electron left to give once the defect's charge is −1, so at +1 the further holes are on the host's atoms. Only the nearest neighbours are listed, so longer bonds may be left out.", "The remaining notes are on the crystal's structure and ground state.", "The gap in r²SCAN is typically 20 to 30% too narrow, by our tests."], "caution": "Some of these results are doubtful; see the notes after them.", "values": {"stable_charges": null, "transition_levels": null, "formation_energy_with_fermi_level_at_valence_band_top_eV": null, "formation_energy_with_fermi_level_in_mid_gap_eV": null}, "structure": {"cell": {"a": 19.693, "b": 4.55, "c": 23.294, "beta": 113.13}, "sites": [["Ba", "8f", 0.2089, 0.2174, 0.1596], ["Te", "8f", 0.0398, 0.323, 0.6528], ["Te", "8f", 0.0831, 0.348, 0.5086], ["Te", "8f", 0.1129, 0.1727, 0.2813], ["Te", "8f", 0.197, 0.0159, 0.4498], ["O", "8f", 0.0064, 0.4975, 0.0566], ["O", "8f", 0.0602, 0.2833, 0.1822], ["O", "8f", 0.0906, 0.2145, 0.746], ["O", "8f", 0.1128, 0.2611, 0.4349], ["O", "8f", 0.1261, 0.2633, 0.6412], ["O", "8f", 0.1361, 0.311, 0.0321], ["O", "8f", 0.1672, 0.0651, 0.8607], ["O", "8f", 0.203, 0.2355, 0.2763], ["O", "8f", 0.2383, 0.1782, 0.551]], "relaxed_in": "r²SCAN", "starting_structure": "a measured one from the Crystallography Open Database"}, "ground_state": {"method": "r²SCAN", "program": "our DFT code", "energy_above_hull_meV_per_atom": 0, "magnetic_order": "none"}, "notes_on_the_results": {"notes": ["Charges from +3 to −1 were calculated, in a supercell of 112 atoms whose images lie 9.1 Å apart. There, at one mean-value k-point, away from Γ, VASP relaxed 17 defect structures with PBEsol, and then, with r²SCAN, the best at each charge that the defect held. A relaxation stops, often at its first step in the second functional, once it is predicted to gain under 4 meV more in the first or 8 meV in the second, and that gain is counted. One that runs out of steps may have up to 50 meV left. The size correction (after Kumagai and Oba) uses a static permittivity of 10 to 32 by axis. Of three sites it is on the one that is lowest at a charge of −1, by 0.30 and 1.20 eV in PBEsol. Its other charges were started only there, and on another site its levels may differ. Of the four sites that Te has, only three were calculated.", "The defect's levels aren't settled, since at a charge of +3 and 0 a run didn't finish or didn't settle.", "The study goes on without counting those runs of the defect, so none of the numbers below is settled. As the Fermi level rises through the gap, the defect's charge goes from +1 to 0, then −1. (+1/0) lies 1.65 eV above the valence-band top and 2.65 eV below the conduction-band bottom. (0/−1) lies 1.65 eV above the valence-band top and 2.65 eV below the conduction-band bottom: its hole traps itself on and around one Te (one with 5 O neighbours). That comes from the closed shell's own orbital, counted from the band edge, which avoids the self-interaction that spreads such a carrier. This level moves with that edge, so HSE06's shift is no part of its depth. In our tests a carrier that spreads this far over its neighbours came out 0.2 to 0.3 eV too deep in a cell of the usual size. A missing state could only deepen the acceptor level.", "At a charge of −1, it has 6 O at 2.14 to 2.48 Å, where Te had 4 O at 1.83 to 2.31 Å, and lies 0.3 Å off the site. At a charge of +1, it has 7 O at 2.21 to 2.52 Å, where Te had 4 O at 1.83 to 2.31 Å, and lies 0.3 Å off the site, and one O atom has moved 1.1 Å off its site. At a charge of 0 the defect has the trapped hole. 25% of its orbital is on one Te, with 50% in all on three O nearby. The Te's 5 bonds to O, of 1.92 to 2.24 Å, change by between −0.26 and +0.01 Å.", "Formation energy, not settled: 1.40 eV with the Fermi level in mid-gap (0.25 eV at the valence-band top and −0.75 eV at the conduction-band bottom), under the conditions of growth that favour the defect most, with chemical potentials, counted from the elements at 0 K, of −9.01 eV for Tb and −0.95 eV for Te, in equilibrium with solid BaTe₃O₇ from the Materials Project, solid BaTe₂O₆ from the Materials Project and solid Tb₂Te₄O₁₁ from the Materials Project. Where the energy is below zero, the defect would form until it had moved the Fermi level. The competing phases have Tb only as trivalent, so a real phase with another valence could raise the defect's least cost.", "At a charge of 0 the defect can capture an electron from the conduction-band bottom, which frees 2.65 eV. Its luminescence isn't settled, since its levels aren't, so these numbers are only for information. The atoms then move, by 5.2 amu^½ Å in mass-weighted distance, and give 1.10 eV to phonons, so the emission peaks at 1.55 eV. Of that relaxation, 0.19 eV is the correction for the cell's size, mostly for the ions' polarisation beyond it. The motion and its forces are only those within the cell. By the forces that set off that motion, the phonons' mean energy is 60 meV, and so the Huang–Rhys factor is 18. That makes the band 0.60 eV wide at half its height in the cold, and 0.67 eV at 300 K. The two states' parabolas cross 0.55 eV up, which is the classical barrier to capture without light. Any error in HSE06's gap passes into these energies.", "At a charge of +3 and 0 at least one starting structure didn't settle, or rearranged the whole cell, and is left out. The 4f electrons of Tb are held in the core, so any band edge, level or trapping that they would bring is left out."]}, "run_times": {"this_property": ["Our DFT code, HSE06 single point with band energies (56 atoms, 12 k-points, bands at 3 k-points): 13 min on 32 vCPUs (AMD EPYC).", "Our DFT code, r²SCAN single point with band energies (56 atoms, 40 k-points, bands at 4 k-points): 27 s on 16 vCPUs (AMD EPYC).", "Our DFT code, r²SCAN DFPT Γ-point phonons, permittivity and Born charges with their ground state (56 atoms, 12 k-points, further k-points of its own for the field's response): 5.2 min on 16 vCPUs (AMD EPYC).", "pydefect, finite-size charge corrections, 24 runs: 2 to 4 s each on 4 vCPUs, summing to 62 s.", "Its runs, timed or not, include those on the perfect crystal, and any on an element, but not those behind its hull of competing phases."]}}